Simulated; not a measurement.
{"formula": "MgHfGa", "space_group": "P6_3/mmc", "property": "relaxed structure and formation energy", "method": {"name": "r²SCAN", "program": "dft", "known_error": "On alloys and other crystals with few anions or none in our tests, it missed measured formation enthalpies by 0.05 eV per atom and volumes by 1.5% on average. Its competing phases and elements may have used any of our builds. Put on one zero, their energies agreed within 0.13 meV per atom in nine of ten, but about one magnetic run in fifty ended in another state."}, "notes": ["A learned potential took the relaxation's first steps, and DFT finished it. No distortion of lower symmetry was looked for, except any that an order of spins or orbitals brings, so the crystal may be unstable against one.", "The values with spin–orbit coupling rest on a further run, with no atom moved. All the others leave it out.", "The hull is built from a list of measured and predicted phases of these elements, in the same method. Most of those were relaxed by a learned potential and then loosely by DFT, which in a few left the potential's cell as it was.", "In our tests the cohesive energies of 22 transition metals missed by 0.4 eV per atom on average, and a compound carries its elements' errors in proportion.", "The states at the Fermi level are averaged over about 0.1 eV.", "The formation energy is relative to hcp Mg, hcp Hf and α-Ga.", "Our list of phases has no other structure of this formula, so none was compared."], "values": {"formation_energy_eV_per_atom": -0.271, "energy_above_hull_meV_per_atom": 132, "cohesive_energy_eV_per_atom": 3.91, "band_gap_eV": 0.0, "states_at_fermi_level_per_eV_per_atom": 0.29, "unenhanced_sommerfeld_coefficient_mJ_per_K2_per_mol_of_atoms": 0.68, "density_g_per_cm3": 8.14, "volume_Å3_per_atom": 18.52, "magnetic_order": "none", "formation_energy_with_spin_orbit_eV_per_atom": -0.271, "band_gap_with_spin_orbit_eV": 0.0, "states_at_fermi_level_with_spin_orbit_per_eV_per_atom": 0.29, "dimensions_of_bonding": 3, "is_polar": false, "nearest_neighbours_Å": {"Mg–Ga": 2.63, "Hf–Ga": 3.05}, "neighbours": {"Mg": "5 Ga (3 at 2.63 and 2 at 3.10 Å) and 6 Hf at 3.05 Å", "Hf": "6 Ga at 3.05 Å, 6 Mg at 3.05 Å and 2 Hf at 3.10 Å", "Ga": "5 Mg (3 at 2.63 and 2 at 3.10 Å) and 6 Hf at 3.05 Å"}, "lowest_mixture_of_other_formulas": [{"formula": "HfGa", "space_group": "I4_1/amd", "share_of_atoms": 0.667, "formation_energy_eV_per_atom": -0.604, "structure_is_by_analogy": true}, {"formula": "Mg", "share_of_atoms": 0.333}], "energy_above_that_mixture_meV_per_atom": 132}, "structure": {"cell": {"a": 4.55, "c": 6.199}, "sites": [["Mg", "2c", "1/3", "2/3", 0.25], ["Hf", "2a", 0, 0, 0], ["Ga", "2d", "1/3", "2/3", 0.75]], "relaxed_in": "r²SCAN", "before_relaxation": {"source": "a calculated one from the Alexandria database", "space_group": "P6_3/mmc", "cell": {"a": 4.577, "c": 6.246}, "sites": [["Mg", "2c", "1/3", "2/3", 0.25], ["Hf", "2a", 0, 0, 0], ["Ga", "2d", "1/3", "2/3", 0.75]]}}, "notes_on_the_results": {"notes": ["The HfGa in the mixture lies 29 meV per atom below a measured form, which is in space group Pbcm (COD 1522450).", "No lower state came from starting with parallel spins.", "Its electrons could fill whole bands, but these overlap the next by at least 1.19 eV."]}, "run_times": {"relaxation_and_ground_state": ["The learned potential PET-MAD, first guess at the structure, which DFT may not use (6 atoms): 7 s on 4 vCPUs (AMD EPYC).", "r²SCAN single point, 5 runs (6 atoms): from 8 s (100 k-points, spin-polarised) to 13 s (384 k-points, spin-polarised, light settings) on 4 vCPUs (Intel Xeon), summing to 49 s.", "r²SCAN relaxation (6 atoms, 384 k-points, 5 steps): 15 s on 4 vCPUs (Intel Xeon).", "r²SCAN single point with band energies (6 atoms, 567 k-points, bands at 182 k-points): 17 s on 4 vCPUs (Intel Xeon).", "r²SCAN single point with density of states (6 atoms, 245 k-points, 1,960-point k-mesh for the density of states): 16 s on 4 vCPUs (Intel Xeon).", "r²SCAN+SOC single point with density of states (6 atoms, 245 k-points, 1,960-point k-mesh for the density of states): 8 s on 16 vCPUs (AMD EPYC).", "Together these used 9.1 vCPU-minutes."]}}